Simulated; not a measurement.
{"formula": "LiYbBi", "space_group": "P6_3mc", "property": "plasma frequency and Fermi velocity", "method": {"name": "r²SCAN+rVV10", "program": "The DFT code and BoltzTraP2 26.3.1", "known_error": "In our tests on 28 metals, its plasma frequencies missed the measured ones by 13% in the median and were mostly too high, most of all in the magnets Fe and FeSn, at 1.7 and 2.6 times the measured."}, "notes": ["BoltzTraP2 interpolated the bands from 3600 irreducible k-points. The sums over the Fermi surface are at 300 K, without spin–orbit coupling. The plasma frequency is Drude's, unscreened. All electrons are taken to have one mean free path λ, which isn't calculated. Correlations that make electrons heavier are left out.", "r²SCAN+rVV10 puts ytterbium's filled 4f states too high, so the real crystal may be a semiconductor, with no Fermi surface.", "The remaining notes are on the crystal's structure and ground state.", "A real form can lie above another if it is made at high pressure or temperature. DFT can also misrank two forms, as r²SCAN puts rutile above anatase, and hcp Co above bcc.", "r²SCAN binds trivalent Yb too weakly, by about 0.6 eV for each Yb atom beyond its usual error, and divalent YbCl₂ by 0.4, in our tests against measurement."], "caution": "Some of these results are doubtful; see the notes after them.", "values": {"plasma_frequency_eV": 0.87, "rms_fermi_velocity_1e5_m_per_s": 2.05, "resistivity_times_mean_free_path_1e-16_ohm_m2": 154, "lowest_plasma_frequency_eV": 0.73, "highest_plasma_frequency_eV": 0.93, "resistivity_times_mean_free_path_along_best_axis_1e-16_ohm_m2": 140, "resistivity_times_mean_free_path_along_worst_axis_1e-16_ohm_m2": 192}, "structure": {"cell": {"a": 9.509, "c": 7.526}, "sites": [["Li", "2b", "1/3", "2/3", 0], ["Li", "6c", 0.1667, 0.8333, 0.349], ["Yb", "2a", 0, 0, 0.1502], ["Yb", "6c", 0.4841, 0.5159, 0.6609], ["Bi", "2b", "1/3", "2/3", 0.3926], ["Bi", "6c", 0.1667, 0.8333, 0.9259]], "relaxed_in": "r²SCAN+rVV10", "starting_structure": "a calculated one from the Materials Project"}, "ground_state": {"method": "r²SCAN+rVV10", "program": "dft", "energy_above_hull_meV_per_atom": 9, "magnetic_order": "none"}, "notes_on_the_results": {"notes": ["The plasma frequency is 0.93 eV in the ab plane and 0.73 along c, with a root mean square of 0.87. On their own k-mesh, these sums have 0.17 states per eV and atom at the Fermi level.", "The resistivity times λ is 140 × 10⁻¹⁶ Ω m² in the ab plane and 192 along c, with a harmonic mean of 154.", "In this method it has few carriers, whose number rests on a slight overlap of the bands, so these figures are only rough.", "The remaining notes are on the crystal's structure and ground state.", "The crystal lies 9 meV per atom above another structure of this formula, one from the Materials Project in space group Pnma.", "r²SCAN puts ytterbium's filled 4f states too high, which often closes a gap. In that functional the crystal's electrons nearly fill whole bands, so the real one may well be a semiconductor.", "Spin–orbit coupling takes the ground state's density of states at the Fermi level from 0.23 to 3.82 per eV per atom. So large a change may come from a sharp peak, and is then unreliable."]}, "run_times": {"this_property": ["r²SCAN+rVV10 single point with band energies, 21 runs (24 atoms, 96 k-points): from 28 s (bands at 20 k-points) to 5.4 min (bands at 320 k-points) on 16 vCPUs, summing to 55 min.", "BoltzTraP2, band interpolation and Boltzmann transport, 6 runs (24 atoms, 60 bands): from 10 s (20 irreducible k-points) to 59 s (1,350 irreducible k-points) on 4 vCPUs (AMD EPYC), summing to 2.3 min.", "BoltzTraP2, band interpolation and Boltzmann transport (24 atoms, 60 bands, 3,600 irreducible k-points): 3.4 min on 32 vCPUs (AMD EPYC).", "Together these used 17 vCPU-hours."]}}